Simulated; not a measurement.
{"formula": "MoMnP", "space_group": "P2_1/m", "property": "orbital make-up of the electronic states", "method": {"name": "r²SCAN, with Löwdin's projections of the states", "program": "our DFT code", "known_error": "In our tests on 61 crystals, our DFT code and VASP agreed within 0.05 eV on a centre and 1 point on a share nine times in ten, but another choice of orbitals often changes a share by 10 to 60% of itself, and typically moves a centre by 0.1 eV, or by 0.3 for an early metal's d and 0.7 for a metal's p."}, "notes": ["Our DFT code projects the states on free atoms' orbitals, made orthogonal by Löwdin's method, and our own script averages over energy, so counts and shares are approximate.", "A shell's centre is the mean energy of the middle 80% of its filled states, over all its element's atoms, and its marks are the means around their 10% and 90% points. Its count includes its share of the bonds, so a formally empty shell has one too.", "Energies are from the Fermi level, and states are counted down to −12 eV, or −17 for Mo 4d and P 3p. A shell may have gaps between its marks, so its centre is a mean and needn't be a level. Weight in a distant band can pull a mark far out, and the centre too.", "Densities of states are of both spins, and are converged to about 5%, except beside narrow peaks and in dips. Those at the Fermi level are averaged over about 0.1 eV, so beside a steep edge they take in its tail.", "The rest of the states lies in shells that aren't named, such as most elements' outer s, or in no orbital, as between the atoms. Most metals' empty p shells aren't projected on, so their neighbours' counts and shares take in part of that weight.", "The remaining notes are on the crystal's structure and ground state.", "r²SCAN can give a metal moments that are too large, or that the real one lacks, and can choose the wrong order."], "caution": "The crystal's structure or ground state is in some doubt; see the notes after the results.", "structure": {"cell": {"a": 6.066, "b": 3.619, "c": 10.435, "beta": 90.24}, "sites": [["Mo", "2e", 0.0306, 0.25, 0.2205], ["Mo", "2e", 0.5457, 0.25, 0.1183], ["Mo", "2e", 0.6477, 0.25, 0.4137], ["Mn", "2e", -0.0006, 0.25, 0.5863], ["Mn", "2e", 0.1364, 0.25, 0.964], ["Mn", "2e", 0.6312, 0.25, 0.7027], ["P", "2e", 0.2458, 0.25, 0.421], ["P", "2e", 0.2587, 0.25, 0.7523], ["P", "2e", 0.7549, 0.25, 0.9133]], "relaxed_in": "r²SCAN", "starting_structure": "a calculated one from the Alexandria database"}, "values": {"filled_shells": {"Mo 4d": {"electrons_per_atom": 5.5, "centre_eV": -3.17, "lower_mark_eV": -7.2, "upper_mark_eV": -0.6}, "Mn 3d": {"electrons_per_atom": 5.9, "centre_eV": -2.62, "lower_mark_eV": -5.4, "upper_mark_eV": -0.8}, "P 3p": {"electrons_per_atom": 3.6, "centre_eV": -5.74, "lower_mark_eV": -7.5, "upper_mark_eV": -3.1}}, "states_at_the_fermi_level_per_eV_per_atom": 0.57, "mean_states_per_eV_per_atom_in_ranges_from_the_fermi_level": {"−1.5 to 0 eV": 0.69, "−0.3 to 0 eV": 0.5, "0 to 0.3 eV": 0.69, "0 to 1.5 eV": 0.82}, "shares_at_the_fermi_level_percent": {"Mo 4d": 49, "Mn 3d": 40, "P 3p": 5, "the rest": 6}, "states_at_the_fermi_level_per_eV_per_atom_of_its_element": {"Mo 4d": 0.83, "Mn 3d": 0.69, "P 3p": 0.094}}, "ground_state": {"method": "r²SCAN", "program": "our DFT code", "energy_above_hull_meV_per_atom": 24, "magnetic_order": "antiferromagnetic", "kind_of_order_is_decided_in_this_method": false}, "notes_on_the_results": {"notes": ["Within 1.5 eV of the Fermi level the density of states, per eV and atom and averaged over about 0.1 eV, is highest (0.93) at the upper end of that range. Within 1.5 eV of the Fermi level it is lowest (0.50) at −0.10 eV.", "The remaining notes are on the crystal's structure and ground state.", "Another structure of this formula, one built by analogy with a form of MoFeP, in space group Pnma, lies 15 meV per atom below the crystal.", "The magnetic order is undecided, since the lowest states are too close to rank with confidence."]}, "run_times": {"this_property": ["Our DFT code, r²SCAN single point with density of states (36 atoms, 120 k-points, 756-point k-mesh for the density of states, spin-polarised): 3.6 min on 16 vCPUs (AMD EPYC)."]}}